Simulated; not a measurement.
{"formula": "Sr2Pt2Cu", "space_group": "Immm", "property": "electric field gradients and quadrupole couplings", "method": {"name": "r²SCAN", "program": "dft", "known_error": "These runs use's own PAW data, which differ from the ground state's."}, "notes": ["The gradients are for atoms at rest. Vzz is the tensor's principal value of largest size. A coupling is the size of eQVzz/h, for the isotope's tabulated quadrupole moment Q (Stone, IAEA, INDC(NDS)-0833, 2021).", "Spin–orbit coupling is left out, which can move the gradients at and beside Pt. In our tests it moved some heavy elements' by next to nothing, and Bi's in Bi₂Se₃ by over half.", "We haven't compared a gradient at Pt with measurement, so the known error doesn't cover it."], "caution": "Some of these results are doubtful; see the notes after them.", "values": {"sites": {"Sr": {"Vzz_1e21_V_per_m2": 5.72, "asymmetry": 0.98, "isotope": "87Sr", "quadrupole_coupling_size_MHz": 42.2, "highest_NQR_line_MHz": 6.45}, "Pt": {"Vzz_1e21_V_per_m2": -33.5, "asymmetry": 0.95, "Vzz_axis": "along b (towards a neighbouring Pt)"}, "Cu": {"Vzz_1e21_V_per_m2": 5.82, "asymmetry": 0.74, "isotope": "63Cu", "quadrupole_coupling_size_MHz": 31.0, "highest_NQR_line_MHz": 16.8}}}, "structure": {"cell": {"a": 4.407, "b": 5.618, "c": 9.175}, "sites": [["Sr", "4i", 0, 0, 0.3064], ["Pt", "4g", 0, 0.2487, 0], ["Cu", "2b", 0, 0.5, 0.5]], "relaxed_in": "r²SCAN", "starting_structure": "a calculated one from the Alexandria database"}, "ground_state": {"method": "r²SCAN", "program": "dft", "energy_above_hull_meV_per_atom": 0, "magnetic_order": "none"}, "notes_on_the_results": {"notes": ["By Löwdin's projections in the DFT code, Pt's d orbitals hold 9.16 electrons, and dxy + dx²−y² − (dxz + dyz)/2 − dz² is +0.10, with z along the axis of Vzz. These counts move charge from anions to cations, so they compare only between sites with like neighbours, and to about 0.03 electron. A positive imbalance makes Vzz more positive, but uneven p orbitals, which aren't counted, often outweigh it.", "The gradient at Pt is what is left of large parts that cancel.", "At Sr and Cu, a coarser mesh of k-points may change the gradient by up to a quarter, or by 0.04 × 10²¹ V/m² where it is small.", "Where the asymmetry is near 1, Vzz's sign and axis say little."]}, "run_times": {"this_property": ["r²SCAN single point with electric field gradients (5 atoms, 3,645 k-points): 2.1 min on 4 vCPUs (Intel Xeon).", "r²SCAN single point with electric field gradients on a coarser k-mesh as a check (5 atoms, 1,944 k-points): 60 s on 4 vCPUs (Intel Xeon).", "r²SCAN single point (5 atoms, 864 k-points): 25 s on 4 vCPUs (AMD EPYC).", "Together these used 14 vCPU-minutes."]}}